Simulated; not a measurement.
{"formula": "SrP4", "space_group": "P2_1/c", "property": "orbital make-up of the electronic states", "method": {"name": "r²SCAN+rVV10, with Löwdin's projections of the states", "program": "our DFT code", "known_error": "In our tests on 61 crystals, our DFT code and VASP agreed within 0.05 eV on a centre and 1 point on a share nine times in ten, but another choice of orbitals often changes a share by 10 to 60% of itself, and typically moves a centre by 0.1 eV, or by 0.3 for an early metal's d and 0.7 for a metal's p."}, "notes": ["Our DFT code projects the states on free atoms' orbitals, made orthogonal by Löwdin's method, and our own script averages over energy, so counts and shares are approximate.", "A shell's centre is the mean energy of the middle 80% of its filled states, over all its element's atoms, and its marks are the means around their 10% and 90% points. Its count includes its share of the bonds, so a formally empty shell has one too.", "Energies are from the valence-band top, and states are counted down to −17 eV. A shell may have gaps between its marks, so its centre is a mean and needn't be a level. Weight in a distant band can pull a mark far out, and the centre too.", "The shares of the highest filled and the lowest empty state are means over any states that are degenerate with them. Those within 0.3 eV can differ, since a flatter band nearby can outweigh that state.", "The rest of the states lies in shells that aren't named, such as most elements' outer s, or in no orbital, as between the atoms. Most metals' empty p shells aren't projected on, so their neighbours' counts and shares take in part of that weight.", "The empty d shell of Sr is projected on for the shares, and not for the counts.", "The d shell of Sr is wide enough to take in part of the neighbours' states, so its weight in the filled states can be too high."], "caution": "The crystal's structure or ground state is in some doubt; see the notes after the results.", "values": {"filled_shells": {"P 3p": {"electrons_per_atom": 3.7, "centre_eV": -3.89, "lower_mark_eV": -9.5, "upper_mark_eV": -1.2}}, "shares_within_0.3_eV_of_the_valence_band_top_percent": {"P 3p": 87, "Sr 4d": 5, "the rest": 8}, "shares_within_0.3_eV_of_the_conduction_band_bottom_percent": {"Sr 4d": 45, "P 3p": 37, "the rest": 18}, "shares_of_the_highest_filled_state_percent": {"P 3p": 93, "the rest": 7}, "shares_of_the_lowest_empty_state_percent": {"Sr 4d": 53, "P 3p": 32, "the rest": 15}}, "structure": {"cell": {"a": 6.064, "b": 5.286, "c": 7.908, "beta": 98.25}, "sites": [["Sr", "2a", 0, 0, 0], ["P", "4e", 0.3051, 0.2032, 0.7635], ["P", "4e", 0.4076, 0.5907, 0.102]], "relaxed_in": "r²SCAN+rVV10", "starting_structure": "a calculated one from the Alexandria database"}, "ground_state": {"method": "r²SCAN+rVV10", "program": "our DFT code", "energy_above_hull_meV_per_atom": 81, "magnetic_order": "none"}, "notes_on_the_results": {"notes": ["The remaining notes are on the crystal's structure and ground state.", "In r²SCAN+rVV10, a gap as narrow as this crystal's is often half the real one, or less."]}, "run_times": {"this_property": ["Our DFT code, r²SCAN+rVV10 single point with density of states, 2 runs (10 atoms, 120 k-points, 693-point k-mesh for the density of states): 17 to 20 s each on 16 vCPUs (AMD EPYC).", "Of these, the runs added for the analysis of the shells (methods run: r²SCAN+rVV10) used 5.3 vCPU-minutes.", "Of these, the runs added for the analysis of the band edges (methods run: r²SCAN+rVV10) used 4.5 vCPU-minutes.", "A calculation may also rest on runs that weren't added for it."]}}